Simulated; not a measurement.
{"molecule": "CoCp(chd)", "what": "How (1,3-cyclohexadiene)(cyclopentadienyl)cobalt ionises, takes up an electron and breaks into ions, in the gas", "formula": "C11H13Co", "ligands": {"Cp": "cyclopentadienyl", "chd": "1,3-cyclohexadiene"}, "about": "Each species is calculated as one molecule in vacuum, in its lowest form found. Molecules are chosen to fill series, and some have never been made.", "series": ["The ions of MCp(chd), in the gas", "The ions of Co(chd)X, in the gas", "The ions of CoCpL (L neutral), in the gas", "Ions by the loss of Cp from MCp(chd), in the gas", "Ions by the loss of X from Co(chd)X, in the gas", "Ions by the loss of Cp from CoCpL (L neutral), in the gas", "Ions by the loss of chd from MCp(chd), in the gas", "Ions by the loss of chd from Co(chd)X, in the gas", "Ions by the loss of L from CoCpL (L neutral), in the gas"], "method": {"program": "PySCF 2.15.1, with density fitting. Our own code converges most of its orbitals, by direct minimisation, moves the atoms, and does some of its sums in a faster order.", "structures": "Relaxed in ωB97X-D3(BJ) and def2-TZVP (def2-SVP on C and H past 12 atoms), with core potentials beyond Kr, and with diffuse s and p functions for an anion. Differences of its forces gave the harmonic vibrations. Hirshfeld's charges and spins rest on spherical, spin-restricted Hartree–Fock atoms in their ground configurations, with fractional fillings.", "search": "A neutral's shapes, conformers and spins were searched with the learned potential OrbMol-v2, and then with DFT. Each ion was relaxed in its likely spins, first in def2-SVP, from the neutral's structure, from forms that the potential proposed and, with up to 8 atoms, from stretched and bent ones. It's the lowest form that any start reached, even if its bonds changed. Other isomers weren't searched for, and may lie lower.", "energies": "Differences of single points on those structures, with all electrons and scalar relativity (X2C), in x2c-TZVPPall with diffuse s, p and d functions (on H, x2c-TZVPall with a diffuse s). Each electronic state is the lowest found in ωB97X-D3(BJ), and the other methods start from it. Open shells are unrestricted, and so is a singlet where that was found to lower it. The main method is ωB97M-V, whose VV10 term is added after convergence, and B2GP-PLYP is a double hybrid. Each species has the spin that is lowest in ωB97M-V, unless all three other functionals put another lower. PBE0, and r²SCAN more so, tend to spread a hole or an extra electron too widely, which makes such ions too stable. An anion counts only if it holds its electron, in ωB97M-V and at its own structure, since the energy of one that doesn't depends on the basis.", "shared_terms": "Every method's value includes the same spin–orbit shift, from two-component X2C with Boettger's screening, in a split-valence basis, with 30% exact and 70% non-collinear Slater exchange, whose spin part is scaled where a transition metal's spin would otherwise change. In tests that scaling itself lowered a state by up to 0.14 eV (2% of an ionisation energy), and which states had it isn't recorded. The shift can also miss much of a degenerate level's lowering, which matters most in small radicals of heavy metals. Adiabatic values and thresholds are for 0 K, with the same unscaled zero-point energies. Vertical ones have none. An affinity is positive where the anion lies below the neutral.", "neutrals_whose_search_was_refined_in_PBE0-D3(BJ)_in_dft": ["CoCp(chd)", "Co(chd)", "Cp", "CoCp", "chd"]}, "checks_against_measurements": ["On 24 measured vertical ionisation energies of transition metals' compounds (d⁰ and d¹⁰ halides and oxides, metallocenes and two carbonyls), ωB97M-V is off by a mean of 0.22 eV (2.3%), which passes the limit of 5% that was set beforehand, as do its trends. It had no case like this one, so this counts as unchecked.", "On 23 measured adiabatic ionisation energies of transition metals' compounds (small oxides, carbonyls, Cp compounds and three monofluorides), ωB97M-V is off by a mean of 0.22 eV (2.9%), which passes the limit of 5% that was set beforehand, as do its trends. It had no case like this one, so this counts as unchecked.", "On 36 measured adiabatic electron affinities of transition metals' compounds (mostly oxides and carbonyls, with only two halides), ωB97M-V is off by a mean of 0.20 eV (9.8%), which passes the limit of 12% that was set beforehand, as do its trends. It had no case like this one, so this counts as unchecked.", "On 14 measured vertical detachment energies (two thirds of them of metal halides' closed-shell anions), ωB97M-V is off by a mean of 0.13 eV (2.7%), but that is too few to judge. It gave no value for 1 more. Its mean signed error is -2.0%, and its largest is 0.22 eV. Its differences between related molecules are 17% off, and 5 of the 5 that are clearly not zero have the right sign. The other methods' mean errors are PBE0-D3(BJ) 11.1% on 14, r²SCAN-D4 15.0% on 14, B2GP-PLYP-D3(BJ) 5.4% on 14, CCSD(T) 1.2% on 14.", "On 16 measured thresholds of dissociative ionisation (of halomethanes, three hydrides and three carbonyls), ωB97M-V is off by a mean of 0.25 eV (2.1%), which passes the limit of 3% that was set beforehand, as do its trends. It had no case like this one, so this counts as unchecked.", "Vertical affinities and the other thresholds have no check of their own."], "check_of_the_search": "120 of these molecules, of up to 25 atoms, were drawn at random and calculated again from other starts, with twice the search. Of 63 main-group ones, 59 kept their ionisation energies and adiabatic affinity within 0.05 eV (about 0.5% of an ionisation energy), and in 1 a value changed by over 0.2 eV or only one search found the ion. Of 57 with a transition metal, 54 kept their ionisation energies and adiabatic affinity within 0.05 eV (about 0.5% of an ionisation energy), and in none a value changed by over 0.2 eV or only one search found the ion.", "check_in_a_second_code": "Psi4 1.11 repeated ωB97M-V's single points for 56 small molecules drawn at random, from its own first guess and with no search for the electronic state. Of 99 adiabatic ionisation energies and affinities, 88 agree within 0.02 eV (about 0.2% of an ionisation energy, or 1% of an affinity), and 9 differ by over 0.1 eV. In 8 of those Psi4's total energies are the higher, as they would be if it stopped in a higher state. The median difference is 0.3 meV. ", "doubts": ["Some of these results are doubtful; see the notes after them."], "ionisation": {"vertical_ionisation_energy": {"eV": {"ωB97M-V": 6.67, "PBE0-D3(BJ)": 6.54, "r²SCAN-D4": 6.67, "B2GP-PLYP-D3(BJ)": 8.03}, "agreement": "They agree on its sign, and span 1.49 eV (22% of ωB97M-V's).", "of_which_eV": {"spin–orbit": 0.0}}, "adiabatic_ionisation_energy": {"eV": {"ωB97M-V": 6.23, "PBE0-D3(BJ)": 6.19, "r²SCAN-D4": 6.31, "B2GP-PLYP-D3(BJ)": 7.3}, "agreement": "They agree on its sign, and span 1.11 eV (18% of ωB97M-V's).", "of_which_eV": {"zero-point": 0.01, "spin–orbit": 0.0}}, "the_ion's_relaxation_from_the_neutral's_structure_in_ωB97M-V_eV": -0.45, "the_orbital_that_is_emptied_in_ωB97M-V": {"percent_on": {"Co 3d": 87, "C 2p": 9}, "rms_radius_Å": 1.1, "without_that_electron_it_is_a": "doublet"}}, "attachment": {"adiabatic_electron_affinity": {"eV": {"ωB97M-V": 0.11, "PBE0-D3(BJ)": 0.07, "r²SCAN-D4": -0.09, "B2GP-PLYP-D3(BJ)": -1.02}, "agreement": "They disagree on its sign, and span 1.13 eV (1027% of ωB97M-V's).", "of_which_eV": {"zero-point": 0.2, "spin–orbit": 0.0}}, "anion's_vertical_detachment_energy": {"eV": {"ωB97M-V": 0.41, "PBE0-D3(BJ)": 0.41, "r²SCAN-D4": 0.27, "B2GP-PLYP-D3(BJ)": 1.12}, "agreement": "They agree on its sign, and span 0.85 eV (207% of ωB97M-V's).", "of_which_eV": {"spin–orbit": 0.0}}, "the_extra_electron's_orbital_in_the_relaxed_anion_in_ωB97M-V": {"percent_on": {"Co 3d": 63, "C 2p": 34}, "rms_radius_Å": 1.7, "without_that_electron_it_is_a": "singlet"}, "notes": ["At the neutral's structure, CoCp(chd)⁻ isn't bound in these calculations, so no vertical affinity is given."]}, "breaking": {"a_threshold_is": "The least energy that an electron has to bring, for two parts at rest in their lowest forms. An ion can appear later than that, since no barrier or rate of breaking is calculated, and attachment happens only at the molecule's resonances, which aren't calculated either. A negative threshold means that the step gives out energy. To break a bond into neutrals or an ion pair, an electron usually has to excite the molecule first, which can take several eV more than the energy given. Only the breaks that are listed were calculated, and another, such as one within a ligand or the loss of H2 or HX, may need less.", "breaks": [{"parts": [{"species": "Co(chd)", "name": "(1,3-cyclohexadiene)cobalt", "spins": {"Co(chd)": "quartet", "Co(chd)⁺": "triplet", "Co(chd)⁻": "quintet"}, "in_ωB97M-V_eV": {"adiabatic ionisation energy": 5.52, "adiabatic electron affinity": 0.49}}, {"species": "Cp", "name": "cyclopentadienyl radical", "spins": {"Cp": "doublet", "Cp⁺": "triplet", "Cp⁻": "singlet"}, "in_ωB97M-V_eV": {"adiabatic ionisation energy": 8.32, "adiabatic electron affinity": 1.78}}], "thresholds": [{"bond dissociation energy at 0 K": "CoCp(chd) → Co(chd) + Cp", "eV": {"ωB97M-V": 4.19, "PBE0-D3(BJ)": 4.0, "r²SCAN-D4": 4.52, "B2GP-PLYP-D3(BJ)": 5.93}, "agreement": "They agree on its sign, and span 1.93 eV (46% of ωB97M-V's).", "of_which_eV": {"zero-point": -0.26, "spin–orbit": 0.0}}, {"dissociative ionisation": "e⁻ + CoCp(chd) → Co(chd)⁺ + Cp + 2 e⁻", "eV": {"ωB97M-V": 9.72, "PBE0-D3(BJ)": 9.81, "r²SCAN-D4": 10.54, "B2GP-PLYP-D3(BJ)": 11.08}, "agreement": "They agree on its sign, and span 1.36 eV (14% of ωB97M-V's).", "of_which_eV": {"zero-point": -0.24, "spin–orbit": 0.0}, "dissociation_energy_of_CoCp(chd)⁺_into_these_in_ωB97M-V_eV": 3.48}, {"dissociative ionisation": "e⁻ + CoCp(chd) → Co(chd) + Cp⁺ + 2 e⁻", "eV": {"ωB97M-V": 12.51, "PBE0-D3(BJ)": 12.24, "r²SCAN-D4": 12.72, "B2GP-PLYP-D3(BJ)": 14.11}, "agreement": "They agree on its sign, and span 1.87 eV (15% of ωB97M-V's).", "of_which_eV": {"zero-point": -0.18, "spin–orbit": 0.0}, "dissociation_energy_of_CoCp(chd)⁺_into_these_in_ωB97M-V_eV": 6.28}, {"dissociative attachment": "e⁻ + CoCp(chd) → Co(chd)⁻ + Cp", "eV": {"ωB97M-V": 3.7, "PBE0-D3(BJ)": 3.49, "r²SCAN-D4": 4.01, "B2GP-PLYP-D3(BJ)": 5.28}, "agreement": "They agree on its sign, and span 1.79 eV (48% of ωB97M-V's).", "of_which_eV": {"zero-point": -0.32, "spin–orbit": 0.0}, "dissociation_energy_of_CoCp(chd)⁻_into_these_in_ωB97M-V_eV": 3.81}, {"dissociative attachment": "e⁻ + CoCp(chd) → Co(chd) + Cp⁻", "eV": {"ωB97M-V": 2.41, "PBE0-D3(BJ)": 2.27, "r²SCAN-D4": 2.83, "B2GP-PLYP-D3(BJ)": 4.09}, "agreement": "They agree on its sign, and span 1.82 eV (76% of ωB97M-V's).", "of_which_eV": {"zero-point": -0.26, "spin–orbit": 0.0}, "dissociation_energy_of_CoCp(chd)⁻_into_these_in_ωB97M-V_eV": 2.52}, {"ion pair": "e⁻ + CoCp(chd) → Co(chd)⁺ + Cp⁻ + e⁻", "eV": {"ωB97M-V": 7.94, "PBE0-D3(BJ)": 8.08, "r²SCAN-D4": 8.85, "B2GP-PLYP-D3(BJ)": 9.24}, "agreement": "They agree on its sign, and span 1.30 eV (16% of ωB97M-V's).", "of_which_eV": {"zero-point": -0.24, "spin–orbit": 0.0}}]}, {"parts": [{"species": "CoCp", "name": "(cyclopentadienyl)cobalt", "spins": {"CoCp": "triplet", "CoCp⁺": "quartet", "CoCp⁻": "quartet"}, "in_ωB97M-V_eV": {"adiabatic ionisation energy": 6.74, "adiabatic electron affinity": 0.65}}, {"species": "chd", "name": "1,3-cyclohexadiene", "spins": {"chd": "singlet", "chd⁺": "doublet"}, "in_ωB97M-V_eV": {"adiabatic ionisation energy": 7.93}, "notes": ["No form of chd⁻ was found that holds its electron and lies less than 1 eV above chd, in ωB97X-D3(BJ) and without zero-point energy."]}], "thresholds": [{"bond dissociation energy at 0 K": "CoCp(chd) → CoCp + chd", "eV": {"ωB97M-V": 2.2, "PBE0-D3(BJ)": 2.38, "r²SCAN-D4": 3.22, "B2GP-PLYP-D3(BJ)": 3.52}, "agreement": "They agree on its sign, and span 1.32 eV (60% of ωB97M-V's).", "of_which_eV": {"zero-point": -0.17, "spin–orbit": 0.0}}, {"dissociative ionisation": "e⁻ + CoCp(chd) → CoCp⁺ + chd + 2 e⁻", "eV": {"ωB97M-V": 8.94, "PBE0-D3(BJ)": 9.02, "r²SCAN-D4": 9.94, "B2GP-PLYP-D3(BJ)": 10.57}, "agreement": "They agree on its sign, and span 1.63 eV (18% of ωB97M-V's).", "of_which_eV": {"zero-point": -0.12, "spin–orbit": -0.01}, "dissociation_energy_of_CoCp(chd)⁺_into_these_in_ωB97M-V_eV": 2.71}, {"dissociative ionisation": "e⁻ + CoCp(chd) → CoCp + chd⁺ + 2 e⁻", "eV": {"ωB97M-V": 10.13, "PBE0-D3(BJ)": 10.18, "r²SCAN-D4": 10.94, "B2GP-PLYP-D3(BJ)": 11.52}, "agreement": "They agree on its sign, and span 1.39 eV (14% of ωB97M-V's).", "of_which_eV": {"zero-point": -0.21, "spin–orbit": 0.0}, "dissociation_energy_of_CoCp(chd)⁺_into_these_in_ωB97M-V_eV": 3.9}, {"dissociative attachment": "e⁻ + CoCp(chd) → CoCp⁻ + chd", "eV": {"ωB97M-V": 1.55, "PBE0-D3(BJ)": 1.58, "r²SCAN-D4": 2.22, "B2GP-PLYP-D3(BJ)": 2.74}, "agreement": "They agree on its sign, and span 1.19 eV (77% of ωB97M-V's).", "of_which_eV": {"zero-point": -0.23, "spin–orbit": 0.0}, "dissociation_energy_of_CoCp(chd)⁻_into_these_in_ωB97M-V_eV": 1.66}, {"ion pair": "e⁻ + CoCp(chd) → CoCp⁻ + chd⁺ + e⁻", "eV": {"ωB97M-V": 9.48, "PBE0-D3(BJ)": 9.38, "r²SCAN-D4": 9.94, "B2GP-PLYP-D3(BJ)": 10.74}, "agreement": "They agree on its sign, and span 1.36 eV (14% of ωB97M-V's).", "of_which_eV": {"zero-point": -0.26, "spin–orbit": 0.0}}]}], "notes": ["In ωB97M-V the lowest dissociative ionisation here is e⁻ + CoCp(chd) → CoCp⁺ + chd + 2 e⁻, at 8.94 eV. It's the lowest in the other methods too.", "In ωB97M-V the lowest dissociative attachment here is e⁻ + CoCp(chd) → CoCp⁻ + chd, at 1.55 eV. It's the lowest in the other methods too."]}, "structures": [{"species": "CoCp(chd)", "spin": "singlet", "in_ωB97X-D3(BJ)": {"parts": [{"part": "Co", "count": 1, "Hirshfeld_charge_e": 0.09}, {"part": "Cp", "count": 1, "distances_Å": {"Co–C": [2.047, 2.047, 2.066, 2.07, 2.116]}, "Hirshfeld_charge_e": -0.02}, {"part": "chd", "count": 1, "distances_Å": {"Co–C": [1.96, 1.96, 1.996, 1.996]}, "Hirshfeld_charge_e": -0.07}], "angles_degrees": {"Cp–Co–chd": [176]}, "zero_point_energy_eV": 5.773, "atoms_Å": "Co 0.000 0.000 0.000; C -1.215 -1.412 0.902; C -1.659 -1.118 -0.434; C -0.603 -1.441 -1.323; C 0.496 -1.932 -0.537; C 0.099 -1.945 0.828; H -1.793 -1.252 1.812; H -2.627 -0.700 -0.707; H -0.610 -1.318 -2.405; H 1.465 -2.242 -0.926; H 0.718 -2.246 1.672; C -0.837 2.625 -0.820; C 0.342 2.263 -1.741; C 1.182 1.168 -1.106; C 1.522 1.203 0.279; C 0.431 1.540 1.133; C -0.793 1.778 0.440; H -0.824 3.698 -0.555; H -1.796 2.447 -1.332; H -0.025 1.908 -2.717; H 0.971 3.147 -1.951; H 1.909 0.688 -1.771; H 2.467 0.825 0.679; H 0.500 1.432 2.219; H -1.700 1.803 1.056"}}, {"species": "CoCp(chd)⁺", "spin": "doublet", "⟨S²⟩_in_ωB97M-V": 0.78, "spins_relaxed": ["doublet", "quartet"], "starts_relaxed": {"by the learned potential": 48, "by DFT": 5}, "in_ωB97X-D3(BJ)": {"parts": [{"part": "Co", "count": 1, "Hirshfeld_charge_e": 0.21, "Hirshfeld_spin": 0.92}, {"part": "Cp", "count": 1, "distances_Å": {"Co–C": [2.056, 2.057, 2.085, 2.125, 2.126]}, "Hirshfeld_charge_e": 0.29, "Hirshfeld_spin": 0.03}, {"part": "chd", "count": 1, "distances_Å": {"Co–C": [2.034, 2.039, 2.066, 2.067]}, "Hirshfeld_charge_e": 0.51, "Hirshfeld_spin": 0.05}], "angles_degrees": {"Cp–Co–chd": [164]}, "zero_point_energy_eV": 5.784, "atoms_Å": "Co 0.000 0.000 0.000; C -0.746 -1.620 1.155; C -1.629 -1.252 0.070; C -0.939 -1.460 -1.155; C 0.394 -1.839 -0.835; C 0.491 -1.979 0.601; H -0.995 -1.584 2.216; H -2.665 -0.930 0.177; H -1.335 -1.282 -2.155; H 1.191 -2.048 -1.548; H 1.385 -2.274 1.151; C -0.616 2.427 -0.936; C 0.728 1.995 -1.580; C 1.589 1.141 -0.668; C 1.492 1.189 0.720; C 0.219 1.546 1.304; C -0.838 1.836 0.444; H -0.653 3.523 -0.822; H -1.464 2.165 -1.585; H 0.559 1.452 -2.523; H 1.327 2.879 -1.854; H 2.482 0.691 -1.111; H 2.278 0.774 1.356; H 0.056 1.393 2.373; H -1.842 1.925 0.867"}}, {"species": "CoCp(chd)⁻", "spin": "doublet", "⟨S²⟩_in_ωB97M-V": 0.9, "spins_relaxed": ["doublet", "quartet"], "electronic_energies_of_other_low_spins_over_this_one_eV": {"quartet": {"ωB97M-V": 0.23, "PBE0-D3(BJ)": 0.21, "r²SCAN-D4": 0.62, "B2GP-PLYP-D3(BJ)": 0.73}}, "starts_relaxed": {"by the learned potential": 44, "by DFT": 4}, "in_ωB97X-D3(BJ)": {"parts": [{"part": "Co", "count": 1, "Hirshfeld_charge_e": 0.06, "Hirshfeld_spin": 1.14}, {"part": "Cp", "count": 1, "distances_Å": {"Co–C": [2.146, 2.199, 2.224, 2.234, 2.253]}, "Hirshfeld_charge_e": -0.46, "Hirshfeld_spin": 0.08}, {"part": "chd", "count": 1, "distances_Å": {"Co–C": [1.996, 2.027, 2.135, 2.16]}, "Hirshfeld_charge_e": -0.61, "Hirshfeld_spin": -0.21}], "angles_degrees": {"Cp–Co–chd": [174]}, "zero_point_energy_eV": 5.577, "atoms_Å": "Co 0.000 0.000 0.000; C -0.738 -1.767 1.151; C -1.710 -1.368 0.203; C -1.122 -1.461 -1.100; C 0.193 -2.004 -0.946; C 0.443 -2.166 0.437; H -0.865 -1.781 2.235; H -2.708 -0.988 0.427; H -1.617 -1.237 -2.046; H 0.906 -2.185 -1.751; H 1.373 -2.521 0.885; C -0.614 2.556 -1.243; C 0.847 2.349 -1.694; C 1.523 1.239 -0.901; C 1.443 1.278 0.517; C 0.182 1.717 1.061; C -0.858 1.950 0.129; H -0.858 3.642 -1.257; H -1.303 2.081 -1.966; H 0.885 2.122 -2.775; H 1.402 3.305 -1.567; H 2.432 0.812 -1.346; H 2.247 0.928 1.175; H -0.002 1.691 2.141; H -1.871 2.092 0.533"}}], "notes_on_the_results": {"doubts": ["The double hybrid lies 1.41 eV outside the other functionals' range for CoCp(chd) → Co(chd) + Cp (and over 0.6 eV for the anion's vertical detachment energy, the adiabatic electron affinity, the adiabatic ionisation energy, the vertical ionisation energy and 5 more thresholds). Either side may be wrong, as where one determinant describes a species badly.", "In the reference determinant of B2GP-PLYP-D3(BJ), CoCp(chd)⁺ is a mixture of spins (⟨S²⟩ is 1.04, against 0.75 for a pure doublet), which makes B2GP-PLYP-D3(BJ) less sure.", "In ωB97M-V, CoCp(chd)⁻ is a mixture of spins (⟨S²⟩ is 0.90, against 0.75 for a pure doublet), and no energy is corrected for that.", "The methods disagree on the spin of Co(chd): the doublet is lower in B2GP-PLYP-D3(BJ), by up to 0.10 eV. The relaxed Co(chd) is taken as the quartet in every method.", "In the reference determinant of B2GP-PLYP-D3(BJ), Co(chd) is a mixture of spins (⟨S²⟩ is 4.14, against 3.75 for a pure quartet), which makes B2GP-PLYP-D3(BJ) less sure.", "The methods disagree on the spin of Co(chd)⁻: the triplet is lower in ωB97M-V, by up to 0.06 eV. The relaxed Co(chd)⁻ is taken as the quintet in every method.", "CoCp⁻ keeps 1 imaginary mode, of up to 175i cm⁻¹, which pushing the atoms that way didn't remove.", "In the reference determinant of B2GP-PLYP-D3(BJ), CoCp(chd)⁺ at the neutral's structure is a mixture of spins (⟨S²⟩ is 1.52, against 0.75 for a pure doublet), which makes B2GP-PLYP-D3(BJ) less sure.", "In the reference determinant of B2GP-PLYP-D3(BJ), CoCp(chd) at the anion's structure is a mixture of spins (⟨S²⟩ is 1.24, against 0.00 for a pure singlet), which makes B2GP-PLYP-D3(BJ) less sure."]}, "run_times": ["ωB97X-D3(BJ) relaxations of a neutral species, with its vibrations, and its single points in four functionals and with spin–orbit coupling, and its ions at that structure, its Hartree–Fock orbitals and its dipole in small fields, in PySCF (25 atoms): 1,419 s on 16 vCPUs (Intel Xeon).", "search over the ions' shapes, conformers and spins, with the learned potential OrbMol-v2, 5 runs (10 to 25 atoms): 28 to 289 s each on 4 vCPUs (AMD EPYC).", "ωB97X-D3(BJ) relaxations of a cation, with its vibrations, and its single points in four functionals and with spin–orbit coupling, in PySCF (25 atoms): 3,510 s on 16 vCPUs (AMD EPYC).", "ωB97X-D3(BJ) relaxations of an anion, with its vibrations, and its single points in four functionals and with spin–orbit coupling, in PySCF (25 atoms): 3,670 s on 16 vCPUs (AMD EPYC).", "ωB97X-D3(BJ) relaxations of a neutral species, with its vibrations, and its single points in four functionals and with spin–orbit coupling, and its ions at that structure, its Hartree–Fock orbitals and its dipole in small fields, in PySCF, 2 runs (11 to 15 atoms): 1,432 to 3,875 s each on 8 vCPUs (Intel Xeon).", "ωB97X-D3(BJ) relaxations of a cation, with its vibrations, and its single points in four functionals and with spin–orbit coupling, in PySCF, 2 runs (11 to 15 atoms): 1,027 to 2,150 s each on 8 vCPUs (Intel Xeon).", "ωB97X-D3(BJ) relaxations of an anion, with its vibrations, and its single points in four functionals and with spin–orbit coupling, in PySCF, 2 runs (11 to 15 atoms): 1,901 to 4,052 s each on 8 vCPUs (Intel Xeon).", "ωB97X-D3(BJ) relaxations of a neutral species, with its vibrations, and its single points in four functionals and with spin–orbit coupling, and its ions at that structure, its Hartree–Fock orbitals and its dipole in small fields, in PySCF, 2 runs (10 to 14 atoms): 356 to 519 s each on 4 vCPUs (AMD EPYC).", "ωB97X-D3(BJ) relaxations of a cation, with its vibrations, and its single points in four functionals and with spin–orbit coupling, in PySCF, 2 runs (10 to 14 atoms): 268 to 537 s each on 4 vCPUs (AMD EPYC).", "ωB97X-D3(BJ) relaxations of an anion, with its vibrations, and its single points in four functionals and with spin–orbit coupling, in PySCF (10 atoms): 441 s on 4 vCPUs (AMD EPYC).", "ωB97X-D3(BJ) relaxations of an anion, in PySCF (14 atoms): 157 s on 4 vCPUs (AMD EPYC)."]}